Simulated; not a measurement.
{"formula": "Ba2ZnSnN", "space_group": "P2_1/m", "property": "Mössbauer parameters", "of": {"nucleus": "119Sn"}, "method": {"name": "r²SCAN+rVV10", "program": "dft", "known_error": "In our tests its isomer shifts missed 27 measured ones by 0.12 mm/s on average, and its splittings were typically a quarter off, and too large for tin(II)."}, "notes": ["The parameters are for atoms at rest. Velocities are for the γ ray of 23.87 keV. The splitting has the sign of eQVzz, for the excited level's tabulated quadrupole moment Q of −132 mb (Stone, IAEA, INDC(NDS)-0833, 2021).", "The hyperfine field rests on the calculated magnetic order, leaves out its orbital and dipolar parts, and isn't given as a value. At Sb in Pd₂MnSb it was 15% too large (Phys. Rev. C 13, OSTI 7362589).", "The isomer shift is against CaSnO₃ or SnO₂, from the density at the nucleus by a straight line that is fitted to the measured shifts of 27 sites. How well it ranks similar crystals hasn't been tested.", "Spin–orbit coupling is left out, which can move the gradients at and beside Sn. In our tests it moved some heavy elements' by next to nothing, and Bi's in Bi₂Se₃ by over half.", "The gradients are those of the magnetic state, whose order, uneven filling of the orbitals or slight distortion can give a site a gradient or an asymmetry that the structure's symmetry forbids."], "caution": "The crystal's structure or ground state is in some doubt; see the notes after the results.", "values": {"sites": {"Sn": {"isomer_shift_mm_per_s": 2.1, "quadrupole_splitting_mm_per_s": -2.02, "Vzz_1e21_V_per_m2": 23.4, "asymmetry": 0.52, "Vzz_axis": "along b", "contact_hyperfine_field_T": null}}}, "structure": {"cell": {"a": 7.638, "b": 4.091, "c": 9.766, "beta": 109.29}, "sites": [["Ba", "2e", 0.1848, 0.25, 0.3666], ["Ba", "2e", 0.1973, 0.25, 0.9684], ["Zn", "2e", 0.5643, 0.25, 0.7626], ["Sn", "2e", 0.6733, 0.25, 0.3015], ["N", "2e", 0.8285, 0.25, 0.8342]], "relaxed_in": "r²SCAN+rVV10", "starting_structure": "a calculated one from the Alexandria database"}, "ground_state": {"method": "r²SCAN+rVV10", "program": "dft", "energy_above_hull_meV_per_atom": 41, "magnetic_order": "ferromagnetic", "kind_of_order_is_decided_in_this_method": false}, "notes_on_the_results": {"notes": ["At Sn, a coarser mesh of k-points changes the quadrupole splitting by 0.14 mm/s.", "At Sn the calculation gives a contact hyperfine field of −3.4 T, counted as positive along the crystal's net spin moment.", "By Löwdin's projections, Sn's valence shell holds 1.53 s and 3.29 p electrons, of which the p orbital along the axis of Vzz holds 0.91 electrons, and the two across it 1.19 each on average. These counts move charge from anions to cations, so they compare only between sites with like neighbours, and to about 0.03 electron. In our tests such counts followed large changes of a gradient, but not always those of about 10%. In a few test crystals an s electron was worth about +3.6 mm/s of shift, and a p electron −0.4.", "The remaining notes are on the crystal's structure and ground state.", "The magnetic order is undecided, since a rougher run with opposed spins, which are slight within the atomic spheres, ended near or below parallel spins and wasn't followed up. DFT often gives a metal weak moments that the real one lacks, so this one's may not be real."]}, "run_times": {"this_property": ["r²SCAN+rVV10 single point with electric field gradients, 2 runs (10 atoms, spin-polarised): 2.2 min (672 k-points) and 2.3 min (1,344 k-points) on 16 vCPUs (AMD EPYC).", "r²SCAN+rVV10 single point (10 atoms, 320 k-points, spin-polarised): 54 s on 16 vCPUs (AMD EPYC).", "Together these used 86 vCPU-minutes."]}}